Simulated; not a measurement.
{"material": "A free film of antipolar orthorhombic (Pbca) ZrO2 with (201) faces, 8 layers of cations thick, at its crystal's own lattice, with 3 × (H2O taken up) on each face of the cell", "series": ["A free film of antipolar orthorhombic (Pbca) ZrO2 with (201) faces, 8 layers of cations thick, at its crystal's own lattice, with both faces ended alike. What changes is the ending.", "A free film of a compound in the phase antipolar orthorhombic (Pbca) with (201) faces, 8 layers of cations thick, at its crystal's own lattice, with 3 × (H2O taken up) on each face of the cell. What changes is the compound.", "A free film of antipolar orthorhombic (Pbca) ZrO2 with (201) faces, 8 layers of cations thick, at its crystal's own lattice, with n × (H2O taken up) on each face of the cell. What changes is the number n."], "method": "Plane-wave PAW DFT in VASP 6.6.1, with static nuclei and a 600 eV cutoff, on a neutral periodic film of Zr32O70H12 with 14 Å of vacuum and a dipole correction. It was cut from the crystal's r²SCAN+rVV10 structure (indexed on a cell of 10.068, 5.263 and 5.085 Å at 90.0°, 90.0° and 90.0°), with a face of 5.263 × 14.311 Å at 90.0°. Energies are on a 2×1 k-mesh that is shifted off Γ. Levels are on a 2×2 one with Γ, which can miss a band's edge, and so are HSE06's energies, as differences from r²SCAN+rVV10's. One-shot HSE06 is HSE06's energy and levels on r²SCAN+rVV10's orbitals, without self-consistency. There is no vibrational energy, substrate or electrode. The learned potential PET-MAD, with an electrostatic term of ours, relaxed 3555 arrangements of a face on 6 cuts of the crystal, with the inside held, and then 144 whole films. It also relaxed 8 starts made from the forms that like films take at another thickness or strain, in a smaller cell or in a like compound. With steps from PET-MAD, r²SCAN+rVV10 relaxed 6 structures, and this is the lowest that keeps the phase. The others ended +0.18, +0.20, +0.21, +0.23 and +0.23 eV from it. No larger cell was searched, and no other phase unless this film or a like one fell into it. Every atom was free, with no symmetry. The other functionals' values are single points on that structure and on its crystal's. By our own marks, a film keeps its phase if at most a twentieth of its middle layers' bonds break, as few are new, and as vectors they lie within 0.35 Å of the crystal's on average. A bond that moves by over 1.2 Å counts as broken.", "known_errors": ["r²SCAN+rVV10's adsorption energies of water, with no vibrations, against 10 heats measured on oxides' powders: 39% off on average (our mark is 25%), and 10 are too large in size; the changes between them are 59% off (mark 50%), and 26 of 33 go the right way. This missed our marks.", "r²SCAN+rVV10's adsorption energies of water and ammonia, with no vibrations, against 6 from thermal desorption off single faces of TiO2 and MgO: 24% off on average (our mark is 25%), and 5 are too large in size; the changes between them are 40% off (mark 50%), and 6 of 6 go the right way. This met our marks.", "r²SCAN+rVV10's surface energies with water, against 7 measured on powders: 62% off on average (our mark is 25%), and 0 are too large in size; the changes between them are 92% off (mark 50%), and 13 of 17 go the right way. This missed our marks.", "The crystals' ionisation energies in HSE06, one-shot or self-consistent, against 9 from photoemission on oxides and GaN: 7% off on average (our mark is 10%), and 3 are too large in size; the changes between them are 71% off (mark 50%), and 24 of 27 go the right way. This missed our marks.", "A search with twice the effort, from another seed, found a lower form, by over 0.02 J/m², in 3 of 34 films with an ending or moved ions that keep their phase. The largest gain was 0.09 J/m², or 8% of their mean surface energy.", "The records give the forms so found, but a film with no such start may have missed as much.", "With hydrogen on the faces, the levels depend on which of several nearly tied arrangements is lowest. In 33 of our first 94 watered films with several forms, those within 0.1 eV of each other differed by over 0.5 eV in the vacuum's step, and by up to 1.9 eV, or 30% of an ionisation energy.", "In PBEsol, Quantum ESPRESSO's energies for each area differ from VASP's by 1.1% on average, in 82 of our bare films.", "On average over the 319 of our bare ZrO2 films that had both, one-shot HSE06 differs from self-consistent HSE06 by 0.2% in the energy for each area, +0.05 eV (+0.6%) in the ionisation energy and +0.12 eV (+2.4%) in the gap."], "thickness_at_the_crystal's_density_nm": 1.43, "r²SCAN+rVV10_phase": "Of the 162 bonds that its middle has as cut, it has broken 0, and it has made 0 new. As vectors they lie 0.09 Å from the crystal's. The coordination there is 6.8. So it keeps its phase.", "energies": {"about": "The film's energy over that of its crystal and the gases, for the area of its two faces, so it's their mean. The cell takes up 6 H2O, as free molecules at 0 K.", "surface_energy_J_per_m2": {"r²SCAN+rVV10": 0.646, "r²SCAN": 0.499, "PBEsol": 0.429, "LDA": 0.402, "one-shot HSE06": 0.491, "spread_as_percent_of_the_main_value": 38}, "the_compound's_usual_phase": "monoclinic (P2₁/c)", "the_film's_energy_over_that_phase's_crystal_and_the_gases_meV_per_cation": {"r²SCAN+rVV10": 210.9, "r²SCAN": 186.2, "PBEsol": 167.1, "LDA": 144.6, "one-shot HSE06": 198.8}, "its_own_crystal's_part_of_that_meV_per_cation": {"r²SCAN+rVV10": 21.0, "r²SCAN": 39.8, "PBEsol": 41.0, "LDA": 26.4, "one-shot HSE06": 54.5}, "coverage": "3.98 × (H2O taken up) per nm²", "energy_of_the_change_from_the_bare_film_eV": {"for": "each (H2O taken up)", "r²SCAN+rVV10": -1.752, "r²SCAN": -1.615, "PBEsol": -1.589, "LDA": -2.01, "one-shot HSE06": -1.497, "methods_agree_on_the_sign": "yes"}}, "r²SCAN+rVV10_stress": {"about": "The film's stress beyond its crystal's, as the mean of its two faces. It's positive where a face would shrink, and x is along the cell's first axis.", "surface_stress_N_per_m": {"xx": -0.65, "yy": 2.14, "xy": 0.0}}, "levels_eV": {"the_top's_vacuum_over_the_bottom's": {"r²SCAN+rVV10": 0.0, "r²SCAN": 0.0, "PBEsol": 0.0, "LDA": 0.0}, "about_the_edges": "Against the vacuum beside each face. The film's own edges are its last filled and first empty levels, wherever in the film they lie. The crystal's edges are those of the bulk, placed by the mean potential at the middle layers' cations, so they leave out surface states and confinement.", "the_film's_own_edges": {"r²SCAN+rVV10": {"top": {"ionisation_energy": 6.71, "electron_affinity": 2.41}, "bottom": {"ionisation_energy": 6.71, "electron_affinity": 2.4}, "gap": 4.3}, "one-shot HSE06": {"top": {"ionisation_energy": 7.47, "electron_affinity": 1.95}, "bottom": {"ionisation_energy": 7.47, "electron_affinity": 1.95}, "gap": 5.52}}, "the_crystal's_edges": {"r²SCAN+rVV10": {"top": {"ionisation_energy": 6.8, "electron_affinity": 2.44}, "bottom": {"ionisation_energy": 6.8, "electron_affinity": 2.44}, "gap": 4.36}, "one-shot HSE06": {"top": {"ionisation_energy": 7.55, "electron_affinity": 1.98}, "bottom": {"ionisation_energy": 7.55, "electron_affinity": 1.98}, "gap": 5.57}}, "change_in_the_crystal's_ionisation_energy_from_the_bare_film_as_the_faces'_mean": {"r²SCAN+rVV10": 0.39, "one-shot HSE06": 0.38, "methods_agree_on_the_sign": "yes"}}, "r²SCAN+rVV10_structure": {"about": "Coordinations are Hoppe's effective ones, with their weighted bond lengths. An anion's charge is Bader's, with its hydrogens'. A face's anions are those down to 1.2 Å under its outer layer of cations.", "space_group_within_0.05_A": "P2_1", "its_cut_leaves_two_like_faces": true, "the_crystal": {"coordination": 6.8, "bond_A": 2.151, "bader_charge_e": 2.68, "anions": ["8 O on 3 cations at 2.12 Å, -1.34 e", "8 O on 4 cations at 2.19 Å, -1.35 e"]}, "layers_of_cations_from_the_top": {"coordination": [5.9, 6.8, 6.8, 6.8, 6.8, 6.8, 6.8, 5.9], "bond_A": [2.113, 2.151, 2.15, 2.149, 2.149, 2.15, 2.151, 2.114], "bader_charge_e": [2.64, 2.68, 2.68, 2.68, 2.68, 2.68, 2.68, 2.64]}, "spacings_between_them_A": [1.588, 1.881, 1.768, 1.806, 1.768, 1.881, 1.589], "their_changes_from_the_crystal's_percent": [-11.2, 5.2, -1.2, 1.0, -1.2, 5.1, -11.2], "each_face's_anions_and_any_foreign_ones_inside": {"top": ["1 O on 2 cations at 2.03 Å, -1.30 e", "6 O on 3 cations at 2.12 Å, -1.31 e", "2 OH on 1 cation at 2.07 Å, -0.68 e", "2 OH on 2 cations at 2.20 Å, -0.71 e", "1 OH2 on 1 cation at 2.19 Å, +0.01 e"], "bottom": ["1 O on 2 cations at 2.03 Å, -1.30 e", "6 O on 3 cations at 2.12 Å, -1.31 e", "2 OH on 1 cation at 2.07 Å, -0.68 e", "2 OH on 2 cations at 2.20 Å, -0.71 e", "1 OH2 on 1 cation at 2.20 Å, +0.01 e"]}, "cell_A": [[5.263, 0.0, 0.0], [0.0, 14.311, 0.0], [0.0, 0.0, 31.5]], "fractional_positions": {"H": "0.0525 0.6297 0.7770; 0.1011 0.7779 0.7553; 0.3457 0.8482 0.7466; 0.5527 0.9510 0.7373; 0.4731 0.3044 0.7207; 0.4271 0.7026 0.7195; 0.9275 0.4538 0.2806; 0.9731 0.8519 0.2793; 0.0526 0.2054 0.2628; 0.8455 0.3083 0.2535; 0.6008 0.3784 0.2448; 0.5509 0.5267 0.2230", "O": "0.0046 0.6702 0.7541; 0.1568 0.8441 0.7493; 0.6285 0.8901 0.7327; 0.0948 0.2749 0.7240; 0.2261 0.0203 0.7052; 0.2159 0.5031 0.7051; 0.6093 0.3182 0.7009; 0.7333 0.5185 0.7005; 0.7598 0.0469 0.6931; 0.3713 0.6915 0.6908; 0.8638 0.7637 0.6800; 0.3696 0.1611 0.6610; 0.2684 0.8839 0.6507; 0.2384 0.3797 0.6462; 0.8792 0.2021 0.6435; 0.7473 0.9091 0.6385; 0.7636 0.4061 0.6365; 0.1488 0.5868 0.6332; 0.6719 0.6282 0.6288; 0.1296 0.0304 0.6088; 0.2426 0.7555 0.5930; 0.6261 0.0717 0.5913; 0.2623 0.2575 0.5872; 0.7586 0.7765 0.5834; 0.3839 0.4622 0.5793; 0.7431 0.2824 0.5769; 0.8773 0.5053 0.5603; 0.3768 0.9030 0.5535; 0.8757 0.9426 0.5362; 0.2643 0.6293 0.5346; 0.2402 0.1309 0.5317; 0.7386 0.6518 0.5246; 0.7614 0.1529 0.5226; 0.1273 0.3413 0.5209; 0.6239 0.3795 0.5017; 0.1239 0.7769 0.4983; 0.6273 0.8151 0.4792; 0.2614 0.0035 0.4775; 0.2386 0.5046 0.4755; 0.7402 0.0255 0.4683; 0.7643 0.5271 0.4655; 0.3756 0.2138 0.4639; 0.8767 0.2534 0.4466; 0.3773 0.6511 0.4398; 0.2430 0.8741 0.4231; 0.8839 0.6941 0.4208; 0.2585 0.3799 0.4167; 0.7623 0.8989 0.4129; 0.1261 0.0847 0.4088; 0.7425 0.4009 0.4070; 0.6295 0.1260 0.3912; 0.1718 0.5282 0.3713; 0.6488 0.5696 0.3668; 0.2636 0.7503 0.3635; 0.2473 0.2473 0.3615; 0.3793 0.9543 0.3565; 0.7384 0.7767 0.3539; 0.7684 0.2725 0.3493; 0.8697 0.9953 0.3391; 0.3637 0.3926 0.3200; 0.8712 0.4648 0.3093; 0.2598 0.1095 0.3069; 0.2332 0.6379 0.2996; 0.1094 0.8382 0.2991; 0.7159 0.6533 0.2950; 0.7261 0.1361 0.2948; 0.5949 0.8815 0.2760; 0.1285 0.2663 0.2674; 0.6566 0.3123 0.2507; 0.5036 0.4861 0.2459", "Zr": "0.9555 0.9147 0.6974; 0.0448 0.1501 0.6955; 0.9707 0.3948 0.6951; 0.9780 0.6277 0.6918; 0.4651 0.5102 0.6521; 0.4696 0.0187 0.6487; 0.5464 0.7755 0.6420; 0.5353 0.2770 0.6353; 0.0425 0.8896 0.5899; 0.0395 0.3893 0.5854; 0.9697 0.6458 0.5823; 0.9678 0.1470 0.5816; 0.4665 0.7618 0.5327; 0.5343 0.0221 0.5284; 0.4674 0.2616 0.5278; 0.5325 0.5182 0.5260; 0.0325 0.6382 0.4740; 0.9674 0.8948 0.4723; 0.0343 0.1343 0.4717; 0.9664 0.3946 0.4674; 0.4677 0.0094 0.4185; 0.4697 0.5106 0.4177; 0.5394 0.7671 0.4146; 0.5425 0.2667 0.4102; 0.0353 0.8794 0.3647; 0.0464 0.3809 0.3580; 0.9696 0.1377 0.3514; 0.9651 0.6461 0.3480; 0.4779 0.5287 0.3083; 0.4708 0.7616 0.3049; 0.5448 0.0063 0.3045; 0.4555 0.2417 0.3026"}}, "run_times": ["a crystal's r²SCAN+rVV10 relaxation in VASP, with steps from PET-MAD, 2 runs (12 to 24 atoms): 274 to 554 s each on 16 vCPUs (AMD EPYC).", "a search of the faces with the learned potential PET-MAD, 15 runs (96 to 114 atoms): 276 to 2,006 s each on 16 vCPUs (AMD EPYC, Intel Xeon).", "a film's r²SCAN+rVV10 relaxation in VASP, with steps from PET-MAD, 9 runs (96 to 114 atoms): 838 to 2,200 s each on 32 vCPUs (AMD EPYC, Intel Xeon).", "relaxations with the learned potential PET-MAD, 7 runs (96 to 114 atoms): 52 to 150 s each on 8 vCPUs (AMD EPYC, Intel Xeon).", "a film's single points in VASP, in r²SCAN+rVV10, r²SCAN, PBEsol and the LDA, with Bader's charges by critic2, 2 runs (96 to 114 atoms): 2,362 to 2,477 s each on 32 vCPUs (AMD EPYC).", "a film's one-shot HSE06 single point in VASP, after one in r²SCAN+rVV10, 2 runs (96 to 114 atoms): 2,743 to 3,309 s each on 32 vCPUs (AMD EPYC).", "a crystal's single points in VASP, in r²SCAN+rVV10, r²SCAN, PBEsol and the LDA, with Bader's charges by critic2, 3 runs (12 to 24 atoms): 179 to 523 s each on 16 vCPUs (AMD EPYC).", "a crystal's one-shot HSE06 single point in VASP, after one in r²SCAN+rVV10, 2 runs (24 atoms): 330 to 877 s each on 16 vCPUs (AMD EPYC).", "a crystal's one-shot HSE06 single point in VASP, after one in r²SCAN+rVV10 (12 atoms): 197 s on 8 vCPUs (AMD EPYC).", "a molecule's r²SCAN+rVV10 relaxation in VASP, and its single points in the other functionals (3 atoms): 457 s on 16 vCPUs (AMD EPYC)."]}